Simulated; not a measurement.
{"formula": "C10H20N2NiS4", "space_group": "P2_1/c", "property": "band gap", "method": {"name": "HSE06, without phonons or spin–orbit coupling, but for the values that name the coupling", "program": "dft", "known_error": ""}, "notes": ["Coordinates of k are in the reciprocal axes of the conventional cell."], "structure": {"cell": {"a": 5.886, "b": 11.323, "c": 11.421, "beta": 96.19}, "sites": [["N", "4e", 0.2482, 0.2457, 0.2304], ["H", "4e", 0.0658, 0.6731, 0.754], ["H", "4e", 0.0675, 0.5305, 0.1947], ["H", "4e", 0.0941, 0.0719, 0.5791], ["H", "4e", 0.1643, 0.1228, 0.8447], ["H", "4e", 0.3384, 0.0287, 0.6744], ["H", "4e", 0.3133, 0.214, 0.4675], ["H", "4e", 0.3488, 0.0767, 0.397], ["H", "4e", 0.4116, 0.6504, 0.0285], ["H", "4e", 0.421, 0.6779, 0.2476], ["H", "4e", 0.4593, 0.6856, 0.6774], ["Ni", "2a", 0, 0, 0], ["C", "4e", 0.1147, 0.1489, 0.7533], ["C", "4e", 0.1563, 0.0488, 0.6697], ["C", "4e", 0.1698, 0.1668, 0.1511], ["C", "4e", 0.4263, 0.1631, 0.417], ["C", "4e", 0.4653, 0.2273, 0.3039], ["S", "4e", 0.0941, 0.671, 0.4294], ["S", "4e", 0.3136, 0.0428, 0.1131]], "relaxed_in": "r²SCAN+rVV10", "starting_structure": "a measured one from the Crystallography Open Database"}, "values": {"band_gap_eV": 3.5, "gap_type": "direct", "valence_top_at": "zone-boundary point k = (0.5, 0, 0)", "conduction_bottom_at": "zone-boundary point k = (0.5, 0, 0)", "least_direct_gap_eV": 3.5, "band_gap_with_spin_orbit_eV": 3.48}, "ground_state": {"method": "r²SCAN+rVV10", "program": "dft", "energy_above_hull_meV_per_atom": 110, "band_gap_eV": 1.81, "magnetic_order": "none"}, "notes_on_the_results": {"notes": ["The gap with spin–orbit coupling is HSE06's, less the 0.02 eV that the coupling takes from the gap in r²SCAN on this structure.", "The remaining notes are on the crystal's structure and ground state.", "Its volume ends 8% smaller than in the measured structure from which it began. The calculation leaves out thermal and zero-point expansion."]}, "run_times": {"this_property": ["HSE06 single point with band energies (74 atoms, 12 k-points, bands at 7 k-points): 45 s on 32 vCPUs (Intel Xeon).", "r²SCAN single point, 2 runs (74 atoms): 10 s (12 k-points) and 40 s (60 k-points) on 16 vCPUs.", "r²SCAN single point with band energies, 3 runs (74 atoms, 12 k-points): from 12 s (bands at 17 k-points) to 34 s (bands at 63 k-points) on 16 vCPUs (AMD EPYC), summing to 60 s.", "r²SCAN+SOC single point with band energies (74 atoms, 12 k-points, with a search for the band edges over many further k-points): 32 s on 16 vCPUs (AMD EPYC).", "Together these used 62 vCPU-minutes.", "Of these, the runs added for a study of the band edges with spin–orbit coupling (methods run: r²SCAN, r²SCAN+SOC) used 38 vCPU-minutes.", "A calculation may also rest on runs that weren't added for it."]}}